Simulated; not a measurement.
{"formula": "Mn3Sn2Ge", "space_group": "P6/mmm", "property": "Mössbauer parameters", "of": {"nucleus": "119Sn"}, "method": {"name": "r²SCAN", "program": "dft", "known_error": "In our tests its isomer shifts missed 27 measured ones by 0.12 mm/s on average, and its splittings were typically a quarter off, and too large for tin(II)."}, "notes": ["The parameters are for atoms at rest. Velocities are for the γ ray of 23.87 keV. The splitting has the sign of eQVzz, for the excited level's tabulated quadrupole moment Q of −132 mb (Stone, IAEA, INDC(NDS)-0833, 2021).", "The hyperfine field rests on the calculated magnetic order, leaves out its orbital and dipolar parts, and isn't given as a value. At Sb in Pd₂MnSb it was 15% too large (Phys. Rev. C 13, OSTI 7362589).", "The isomer shift is against CaSnO₃ or SnO₂, from the density at the nucleus by a straight line that is fitted to the measured shifts of 27 sites. How well it ranks similar crystals hasn't been tested.", "Spin–orbit coupling is left out, which can move the gradients at and beside Sn. In our tests it moved some heavy elements' by next to nothing, and Bi's in Bi₂Se₃ by over half.", "The gradients are those of the magnetic state, whose order, uneven filling of the orbitals or slight distortion can give a site a gradient or an asymmetry that the structure's symmetry forbids.", "The remaining notes are on the crystal's structure and ground state.", "r²SCAN puts grey tin, the reference for Sn, about 0.1 eV per atom too far below white tin, the metal (against the real difference in Mehl et al., arXiv:2010.07168). So a metal's formation energy can be about 0.1 eV too high for each Sn atom, as our fit to measured intermetallics also finds, with a wide scatter. That changes its energy above the hull only where elemental Sn is a competing phase.", "r²SCAN can give a metal moments that are too large, or that the real one lacks, and can choose the wrong order."], "values": {"sites": {"Sn": {"isomer_shift_mm_per_s": 1.8, "quadrupole_splitting_mm_per_s": 1.91, "Vzz_1e21_V_per_m2": -23.1, "asymmetry": 0, "Vzz_axis": "along c", "contact_hyperfine_field_T": null}}}, "structure": {"cell": {"a": 5.199, "c": 4.619}, "sites": [["Mn", "3f", 0.5, 0, 0], ["Sn", "2d", "1/3", "2/3", 0.5], ["Ge", "1a", 0, 0, 0]], "relaxed_in": "r²SCAN", "starting_structure": "a calculated one from the Open Quantum Materials Database"}, "ground_state": {"method": "r²SCAN", "program": "dft", "energy_above_hull_meV_per_atom": 91, "magnetic_order": "ferromagnetic"}, "notes_on_the_results": {"notes": ["At Sn the calculation gives a contact hyperfine field of −56.1 T, counted as positive along the crystal's net spin moment.", "By Löwdin's projections, Sn's valence shell holds 1.44 s and 2.92 p electrons, of which the p orbital along the axis of Vzz holds 1.18 electrons, and the two across it 0.87 each on average. These counts move charge from anions to cations, so they compare only between sites with like neighbours, and to about 0.03 electron. In our tests such counts followed large changes of a gradient, but not always those of about 10%. In a few test crystals an s electron was worth about +3.6 mm/s of shift, and a p electron −0.4."]}, "run_times": {"this_property": ["r²SCAN single point with electric field gradients (6 atoms, 4,608 k-points, spin-polarised): 47 s on 16 vCPUs (AMD EPYC).", "r²SCAN single point with electric field gradients (6 atoms, 2,016 k-points, spin-polarised): 83 s on 4 vCPUs (AMD EPYC).", "r²SCAN single point (6 atoms, 1,100 k-points, spin-polarised): 62 s on 4 vCPUs (AMD EPYC).", "Together these used 22 vCPU-minutes."]}}